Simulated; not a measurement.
{"formula": "Cs2Mn3Te4", "space_group": "Ibam", "property": "dielectric response", "method": {"name": "r²SCAN+rVV10 finite displacements for the vibrations and the Born charges, by forces and Berry phases, and HSE06 perturbation theory for the electronic permittivity, at 0 K, in its magnetic order", "program": "dft", "known_error": "In our tests of this method on magnetic insulators in which HSE06 gave a value, most of them with a U, the electronic permittivity was typically 5% from the measured one (12 crystals, whose mean errors reached 10%), and the static one typically 7% (15, many measured at room temperature, whose mean errors reached 21%)."}, "notes": ["The indices and the reflectance, at normal incidence, hold well below the gap and above the vibrations, and the polarisability is by Clausius and Mossotti's relation. A single permittivity is a mean over directions, and the single index and the reflectance follow from the mean electronic permittivity. The principal indices are listed lowest first, and the birefringence is their spread.", "Tensors have x along a and y in the plane of a and b, and a Born tensor is that of the atom at its site's listed position, with a row for each direction of the field. An element's sites are numbered in the structure's order.", "The listed frequencies are harmonic, at Γ and transverse, with each degenerate set given once. Stability away from Γ wasn't calculated.", "The values leave out spin–orbit coupling.", "The remaining notes are on the crystal's structure and ground state.", "Without a U, the gap in r²SCAN+rVV10 of a compound with moments on an open d shell can be several times too narrow.", "With spin–orbit coupling a gap in r²SCAN+rVV10 is usually too narrow, so it needn't be nearer the real one than the gap without.", "r²SCAN+rVV10 can choose the wrong magnetic order, or give one to a crystal that really has none."], "caution": "Some of these results are doubtful; see the notes after them.", "values": {"static_permittivity": 7.86, "electronic_permittivity": 5.13, "ionic_permittivity": 2.73, "refractive_index": 2.27, "principal_refractive_indices": [2.178, 2.307, 2.308], "birefringence": 0.131, "reflectance_below_the_gap": 0.15, "electronic_polarisability_Å3_per_formula_unit": 43.2, "static_permittivity_tensor": [[8.0, 0, 0], [0, 7.95, 0], [0, 0, 7.63]], "electronic_permittivity_tensor": [[5.32, 0, 0], [0, 5.33, 0], [0, 0, 4.74]], "born_charges_e": [{"site": "Cs", "mean": 1.41, "tensor": [[1.24, 0.14, 0], [0.01, 1.23, 0], [0, 0, 1.76]]}, {"site": "Mn1", "mean": 1.54, "tensor": [[1.46, 0, 0], [0, 2.39, 0], [0, 0, 0.77]]}, {"site": "Mn2", "mean": 1.35, "tensor": [[1.85, 0, 0.36], [0, 1.4, 0], [0.01, 0, 0.8]]}, {"site": "Te", "mean": -1.77, "tensor": [[-1.91, -0.37, 0.21], [-0.38, -1.91, -0.31], [0.23, -0.27, -1.48]]}], "infrared_active_frequencies_cm-1": [40, 46, 51, 58, 60, 63, 65, 67, 73, 75, 105, 163, 168, 180, 180, 180, 204, 206, 212], "permittivity_that_each_adds": [0.0, 0.0, 0.0, 0.36, 0.38, 0.06, 0.03, 0.84, 0.01, 0.0, 0.02, 0.04, 0.0, 0.0, 0.46, 0.41, 0.01, 0.01, 0.09], "other_optical_frequencies_cm-1": [38, 39, 39, 47, 50, 50, 57, 58, 61, 63, 63, 68, 71, 73, 77, 83, 86, 89, 116, 125, 127, 129, 161, 162, 165, 165, 177, 183, 195, 199, 204, 211], "highest_polar_longitudinal_frequency_cm-1": 219}, "structure": {"cell": {"a": 6.39, "b": 12.702, "c": 15.402}, "sites": [["Cs", "8j", 0.2381, 0.3772, 0], ["Mn", "4a", 0, 0, 0.25], ["Mn", "8g", 0, 0.2552, 0.25], ["Te", "16k", 0.2376, 0.1286, 0.148]], "relaxed_in": "r²SCAN+rVV10", "starting_structure": "a measured one from the Crystallography Open Database"}, "ground_state": {"method": "r²SCAN+rVV10", "program": "dft", "energy_above_hull_meV_per_atom": 0, "magnetic_order": "antiferromagnetic"}, "notes_on_the_results": {"notes": ["Those differ slightly, which adds to the error of any difference between the runs, and can by itself fail a check.", "Perturbation theory here doesn't take r²SCAN with spin, so the electronic permittivity is HSE06's, on the same structure. The field's k-mesh was a little too coarse. So HSE06's response is corrected by half of the change that PBEsol+U shows from that mesh to a converged one, since HSE06's electronic permittivity changed by about that share in our tests. Uncorrected, the mean electronic permittivity is 5.06.", "Of the 2.73 that the ions add to the mean permittivity, 0.84 comes from the vibration at 67 cm⁻¹ (kinetic energy 68% Cs and 25% Te), 0.46 from that at 180 cm⁻¹ (71% Mn and 29% Te) and 0.41 from that at 180 cm⁻¹ (69% Mn and 30% Te). The lowest vibration that adds 0.1 or more is at 58 cm⁻¹ (69% Cs and 21% Te), and adds 0.36. The polar vibrations' mean frequency, weighted by what each adds and taken over inverse squares, is 77 cm⁻¹.", "The lowest optical vibration's kinetic energy is 63% Te and 28% Cs, and the highest one's 75% Mn and 25% Te.", "The structure's symmetry forbids piezoelectricity.", "For comparison, the crystal was relaxed again and calculated wholly in PBEsol, with a U of 3.9 eV on Mn, without dispersion forces. Its volume there is 2.1% larger. Its gap on the k-mesh is then 2.27 eV. That gives a mean electronic permittivity of 5.64 and a static one of 9.36, with the lowest vibration at 34 cm⁻¹. That relaxation, and any run in PBEsol with phonons or Berry phases, count in this record's times, but not in its values."]}, "run_times": {"this_property": ["r²SCAN+rVV10 finite-difference Γ-point phonons with their ground state (18 atoms, 45 k-points, spin-polarised): 15 min on 16 vCPUs (AMD EPYC).", "r²SCAN+rVV10 single point with Berry-phase polarisation, 16 runs (18 atoms, 5×5×5 k-mesh, spin-polarised): 41 s to 2.0 min each on 16 vCPUs (AMD EPYC), summing to 26 min.", "HSE06 single point (18 atoms, 16 k-points, spin-polarised): 81 s on 16 vCPUs (AMD EPYC).", "HSE06 DFPT permittivity and Born charges with their ground state (18 atoms, 16 k-points, spin-polarised): 75 min on 32 vCPUs (AMD EPYC).", "PBEsol+U single point (18 atoms, 24 k-points, spin-polarised): 31 s on 4 vCPUs (AMD EPYC).", "PBEsol+U single point (18 atoms, 72 k-points, spin-polarised): 17 s on 16 vCPUs (AMD EPYC).", "PBEsol+U single point with band energies, 5 runs (18 atoms, 72 k-points, spin-polarised): from 25 s (bands at 8 k-points) to 71 s (bands at 58 k-points) on 16 vCPUs (AMD EPYC), summing to 3.7 min.", "PBEsol+U DFPT permittivity and Born charges with their ground state (18 atoms, 16 k-points, spin-polarised): 5.7 min on 16 vCPUs (AMD EPYC).", "PBEsol+U DFPT permittivity and Born charges with their ground state (18 atoms, 45 k-points, further k-points of its own for the field's response, spin-polarised): 1.9 min on 16 vCPUs (AMD EPYC).", "PBEsol+U relaxation, 3 runs (18 atoms, spin-polarised): from 22 s (24 k-points, 5 steps) to 29 s (72 k-points, 2 steps) on 16 vCPUs (AMD EPYC), summing to 73 s.", "PBEsol+U DFPT Γ-point phonons, permittivity and Born charges with their ground state (18 atoms, 45 k-points, further k-points of its own for the field's response, spin-polarised): 5.1 min on 16 vCPUs (AMD EPYC).", "Together these used 56 vCPU-hours."]}}